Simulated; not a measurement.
{"material": "Fddd TiSi₂(010) on Pa-3 PdAs₂(111)", "family": "joints between two conductors", "design": {"substrate": "PdAs2", "film": "TiSi2", "fit": 1}, "method": "One abrupt interface between two stoichiometric slabs in vacuum, at 0 K, with the film strained to the substrate. Indices are on the axes of each space group's standard setting. Each crystal was relaxed beforehand in r²SCAN+rVV10 in VASP. The learned potential PET-MAD ranked its faces and endings, and with D3 chose the arrangement, and but for magnetic metals and some other magnets set the film's thinning and inner displacements and each slab's far face, which DFT holds as they are. r²SCAN+rVV10 in our DFT code (PAW, 480 eV, dipole correction) relaxed up to 6 Å on each side of the interface, and the same atoms of each slab alone, for up to three pairs of endings. The values are those of the pair with the highest work of separation less the cost of its two cuts, which is the potential's less what the bare slabs gain in DFT.", "check_against_measurements": {"summary": "The works were compared with published values for 30 pairs. The 6 pairs of solid elements, whose values rest on estimated surface energies, were 0.27 J/m² off (root mean square), but the 24 of a metal on a carbide, nitride or boride, mostly measured as liquid drops and then raised by 28% (the median by which the solid metals' calculated surface energies exceed their liquids' measured surface tensions), were 1.3 J/m² too high on average, and their differences hardly beat predicting none (1.15 against 1.26 J/m²). The work functions of 41 faces, nearly all of elements, were 0.31 eV off, and 0.11 eV too low on average. Works between other compounds, and the distance, are unchecked. About a fifth of the library was added after this comparison: most of its magnets, ordered alloys and semimetals, every crystal of over 24 atoms, and those with Pr, Nd or a noble gas.", "properties": {"work of separation": {"bar": "missed, with an error in a change of 1.18 J/m², against a bar of 0.45 and 1.44 for predicting no change", "least_change_taken_as_resolved": "1.45 J/m²"}, "contact potential": {"bar": "missed, with an error in a change of 0.41 eV, against a bar of 0.30 and 0.82 for predicting no change", "least_change_taken_as_resolved": "0.45 eV"}}}, "warnings": ["Nothing tests how far the two crystals would react in time, or whether this interface could be grown. Other faces, endings or oxygen contents can give very different values."], "caution": "Some of these results are doubtful; see the notes after them.", "substrate": {"formula": "PdAs2", "space_group": "Pa-3", "lattice_lengths_A": [6.01, 6.01, 6.01], "face": "(111)", "cells_in_the_ending": 1, "outer_planes_before_relaxing": "As, Pd₄ at 0.5 Å, As at 1.0 Å, As₃ at 1.9 Å", "on_the_relaxed_bare_face": "each element's outermost atom lies at a depth of 0.0 Å for As and 0.6 Å for Pd", "bare_work_function_eV": 4.54}, "film": {"formula": "TiSi2", "space_group": "Fddd", "lattice_lengths_A": [4.777, 8.226, 8.508], "face": "(010)", "cells_in_the_ending": 1, "outer_planes_before_relaxing": "Si, Ti at 0.7 Å, Si at 1.4 Å, Si at 2.1 Å", "on_the_relaxed_bare_face": "each element's outermost atom lies at a depth of 0.0 Å for Si and 0.6 Å for Ti", "note": "The lattice lengths are the unstrained crystal's, and the bare levels the strained film's.", "bare_work_function_eV": 4.57}, "fit": "3 cells of TiSi₂(010) on 1 of PdAs₂(111), with [30-1] along [10-1], in 62.6 Å² and 102 atoms; the film is strained by +2.7% and −0.1% in the plane and +0.1% along its normal", "values": {"work_of_separation_J_per_m2": 2.54, "shortest_distance_across_A": 2.33, "contact_potential_eV": 0.04}, "standard_errors": {"work_of_separation_J_per_m2": 0.03, "contact_potential_eV": 0.18, "shortest_distance_across_A": 0.02}, "definitions": {"work_of_separation_J_per_m2": "The energy to part the interface into two relaxed slabs, with the film still strained.", "shortest_distance_across_A": "The shortest distance between an atom of the substrate and one of the film.", "contact_potential_eV": "The film's work function less the substrate's, on the bare faces that join.", "standard_errors": "Rough allowances for tied endings, a field in a slab, charge in r²SCAN's bands or a semimetal's gap on the k-mesh. They aren't statistical, and leave out the method's own error."}, "search": ["the learned potential PET-MAD, with D3's dispersion, relaxed 48 placings of 3 pairs of endings, and has a work of separation of 2.86 J/m² for this one", "PdAs₂ ends, before relaxing and in one cell of its face, in As, Pd₄ at 0.5 Å, As at 1.0 Å, As₃ at 1.9 Å", "TiSi₂ ends, before relaxing and in one cell of its face, in Si, Ti at 0.7 Å, Si at 1.4 Å, Si at 2.1 Å"], "other_endings": ["in the same DFT with PdAs₂ ending in As₃, As at 0.8 Å, Pd₄ at 1.3 Å, As at 1.9 Å, which ranks 0.05 J/m² behind: contact potential −0.32 eV and work of separation 2.61 J/m², with a bare work function of 4.90 eV for PdAs₂ and Ti–As nearest across (its joined cell's furthest atom, of As, moved 0.43 Å)", "in the same DFT with PdAs₂ ending in As₃, As₃ at 0.8 Å, As at 1.6 Å, Pd₄ at 2.1 Å, which ranks 0.46 J/m² behind: contact potential −0.39 eV and work of separation 2.07 J/m², with a bare work function of 4.96 eV for PdAs₂ and Si–As nearest across (its joined cell's furthest atom, of As, moved 0.86 Å; less sure, for a rearranged bare slab)", "another pair of endings ties with the first, in this ranking or in the potential's alone, so its values could have come first"], "bonding": "shortest distance across 2.33 Å (Si–Pd, the film's atom first); contacts within 1.17 times their covalent radii and 0.7 Å of both atoms' shortest: Si–Pd 11.2 per nm² at 2.33–2.68 Å, Si–As 1.6 per nm² at 2.42 Å, Ti–Pd 8.0 per nm² at 2.50–3.13 Å, Ti–As 6.4 per nm² at 2.79–3.19 Å", "structure": {"cell_A": [[8.499, 0.0, 0.0], [-4.25, 7.361, 0.0], [0.0, 0.0, 38.4]], "symbols": "As As As As As As As Pd Pd Pd Pd As As As As As As As As Pd Pd Pd Pd As As As As As As As As Pd Pd Pd Pd As As As As As As As As Pd Pd Pd Pd As Si Ti Si Si Ti Si Si Ti Si Si Ti Si Si Ti Si Si Ti Si Si Ti Si Si Ti Si Si Ti Si Si Ti Si Si Ti Si Si Ti Si Si Ti Si Si Ti Si Si Ti Si Si Ti Si Si Ti Si Si Ti Si", "substrate_atoms": 48, "positions_from_the_learned_potential_A": [[1.32, 2.16, 6.58], [5.96, 0.06, 6.57], [5.46, 5.13, 6.58], [-0.99, 1.81, 7.49], [3.17, 5.6, 7.5], [-2.19, 7.31, 7.5], [4.25, 2.45, 7.93], [4.25, 7.36, 8.94], [4.35, 0.03, 8.65], [6.3, 3.75, 8.65], [2.1, 3.58, 8.65], [-0.0, 4.91, 9.2], [5.22, 5.43, 10.12], [1.19, 1.81, 10.12], [6.34, 0.12, 10.12], [3.22, 4.29, 10.84], [3.17, 0.65, 10.84], [6.35, 2.42, 10.84], [0.0, 4.91, 11.68], [4.25, 2.45, 12.2], [0.0, 2.45, 12.2], [2.12, 6.13, 12.2], [-2.12, 6.13, 12.2], [0.0, 0.0, 12.73], [5.24, 0.57, 13.54], [5.39, 4.25, 13.54], [2.12, 2.54, 13.54], [-0.99, 6.81, 14.34], [-1.15, 3.11, 14.34], [2.13, 4.82, 14.35], [-0.0, 0.01, 15.15], [-0.01, 4.93, 15.66], [4.26, 4.92, 15.68], [2.11, 1.23, 15.69], [6.36, 1.22, 15.68], [4.26, 2.45, 16.19], [0.91, 2.99, 16.91], [1.13, 6.71, 17.03], [-2.14, 5.06, 16.97], [-1.03, 1.87, 17.85], [3.15, 5.61, 17.87], [-2.15, 7.27, 17.97], [4.33, 2.37, 18.65], [-0.05, 0.13, 19.31], [0.05, 7.35, 19.25], [-2.1, 3.72, 19.05], [2.2, 3.56, 18.91], [0.01, 4.87, 19.7], [-3.0, 6.48, 31.83], [2.02, 6.45, 31.23], [4.11, 0.21, 30.42], [-0.09, 5.19, 30.07], [-2.2, 6.4, 29.25], [2.02, 6.4, 28.5], [4.16, 0.27, 27.91], [-0.09, 5.18, 27.23], [-2.22, 6.41, 26.52], [2.03, 6.41, 25.89], [4.16, 0.27, 25.17], [-0.1, 5.18, 24.56], [-2.17, 6.44, 23.84], [1.99, 6.41, 23.1], [4.2, 5.34, 22.56], [-0.15, 5.15, 22.08], [-2.22, 6.35, 20.96], [2.12, 6.54, 20.42], [5.5, 1.57, 31.83], [2.02, 1.54, 31.23], [-0.14, 2.67, 30.42], [-0.09, 0.28, 30.07], [6.3, 1.49, 29.25], [2.02, 1.49, 28.5], [-0.09, 2.73, 27.91], [-0.09, 0.27, 27.23], [6.28, 1.5, 26.52], [2.03, 1.5, 25.89], [-0.1, 2.71, 25.15], [-0.08, 0.27, 24.46], [6.27, 1.47, 23.85], [2.04, 1.5, 23.08], [4.15, 0.23, 21.86], [-0.14, 0.28, 21.83], [6.27, 1.62, 20.99], [1.51, 1.66, 20.47], [1.25, 4.02, 31.83], [-2.23, 3.99, 31.23], [4.11, 5.12, 30.42], [4.16, 2.73, 30.07], [2.05, 3.95, 29.25], [-2.23, 3.95, 28.5], [4.16, 5.18, 27.91], [4.16, 2.73, 27.23], [2.03, 3.95, 26.52], [-2.22, 3.95, 25.89], [4.17, 5.19, 25.19], [4.17, 2.74, 24.56], [2.02, 3.95, 23.97], [-2.22, 3.94, 23.16], [-0.12, 2.72, 22.35], [4.17, 2.57, 22.17], [2.08, 4.07, 21.36], [4.74, 4.18, 20.62]], "relaxed_positions_A": [[1.32, 2.16, 6.58], [5.96, 0.06, 6.57], [5.46, 5.13, 6.58], [-0.99, 1.81, 7.49], [3.17, 5.6, 7.5], [-2.19, 7.31, 7.5], [4.25, 2.45, 7.93], [4.25, 7.36, 8.94], [4.35, 0.03, 8.65], [6.3, 3.75, 8.65], [2.1, 3.58, 8.65], [-0.0, 4.91, 9.2], [5.22, 5.43, 10.12], [1.19, 1.81, 10.12], [6.34, 0.12, 10.12], [3.22, 4.29, 10.84], [3.17, 0.65, 10.84], [6.35, 2.42, 10.84], [0.0, 4.91, 11.68], [4.25, 2.45, 12.2], [0.0, 2.45, 12.2], [2.12, 6.13, 12.2], [-2.12, 6.13, 12.2], [0.0, 0.0, 12.73], [5.24, 0.57, 13.54], [5.39, 4.25, 13.54], [2.12, 2.54, 13.54], [-0.99, 6.81, 14.32], [-1.15, 3.11, 14.34], [2.13, 4.82, 14.34], [0.0, 0.01, 15.15], [-0.01, 4.93, 15.63], [4.26, 4.94, 15.66], [2.12, 1.22, 15.68], [6.37, 1.22, 15.68], [4.26, 2.46, 16.18], [0.93, 3.01, 16.91], [1.12, 6.7, 17.02], [-2.12, 5.05, 16.98], [-1.01, 1.89, 17.84], [3.15, 5.61, 17.8], [-2.15, 7.28, 17.96], [4.31, 2.34, 18.63], [-0.06, 0.09, 19.31], [0.04, 7.32, 19.27], [-2.13, 3.69, 19.07], [2.23, 3.6, 18.93], [0.0, 4.85, 19.7], [-3.0, 6.49, 31.92], [2.02, 6.46, 31.32], [4.11, 0.23, 30.52], [-0.09, 5.2, 30.17], [-2.21, 6.42, 29.35], [2.02, 6.42, 28.6], [4.16, 0.29, 28.01], [-0.09, 5.19, 27.33], [-2.22, 6.42, 26.61], [2.03, 6.42, 25.98], [4.16, 0.28, 25.25], [-0.1, 5.18, 24.61], [-2.19, 6.44, 23.9], [1.99, 6.43, 23.16], [4.19, 5.3, 22.59], [-0.17, 5.15, 22.1], [-2.23, 6.35, 21.0], [2.1, 6.51, 20.45], [5.5, 1.58, 31.92], [2.02, 1.55, 31.32], [-0.14, 2.68, 30.52], [-0.09, 0.3, 30.17], [6.29, 1.51, 29.35], [2.02, 1.51, 28.6], [-0.09, 2.74, 28.01], [-0.09, 0.29, 27.33], [6.28, 1.52, 26.61], [2.03, 1.52, 25.98], [-0.1, 2.72, 25.22], [-0.09, 0.28, 24.53], [6.26, 1.49, 23.9], [2.05, 1.51, 23.14], [4.15, 0.24, 21.93], [-0.16, 0.25, 21.83], [6.26, 1.61, 21.05], [1.45, 1.64, 20.48], [1.25, 4.04, 31.92], [-2.23, 4.01, 31.32], [4.11, 5.13, 30.52], [4.16, 2.75, 30.17], [2.04, 3.96, 29.35], [-2.23, 3.96, 28.6], [4.16, 5.2, 28.01], [4.16, 2.74, 27.33], [2.03, 3.97, 26.61], [-2.22, 3.97, 25.98], [4.16, 5.2, 25.28], [4.16, 2.74, 24.6], [2.04, 3.97, 24.0], [-2.23, 3.95, 23.21], [-0.12, 2.69, 22.4], [4.16, 2.62, 22.15], [2.06, 4.03, 21.38], [4.61, 4.24, 20.51]], "largest_force_eV_per_A": 0.064}, "notes_on_the_results": {"warnings": ["The joined cell has rearranged, moving an atom of Si in TiSi₂ by 1.7 Å, and another search could end elsewhere."]}, "run_times": ["structure search with the learned potential PET-MAD and D3 (102 atoms): 327 s on 16 vCPUs (AMD EPYC).", "r²SCAN+rVV10 relaxation of a slab in our DFT code, 7 runs (48 to 102 atoms): 50 to 220 s each on 16 vCPUs (Intel Xeon).", "r²SCAN+rVV10 single point of a slab in our DFT code, 7 runs (48 to 102 atoms): 55 to 235 s each on 16 vCPUs (Intel Xeon)."]}